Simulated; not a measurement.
{"formula": "CsBrF", "space_group": "I4/mmm", "property": "Bader charges", "method": {"name": "r²SCAN+rVV10, with Bader's analysis of the density", "program": "our DFT code", "known_error": "In our tests on over 100 crystals, our DFT code's and VASP's mean charges of an element differed by 0.01 e in the median, and by about 0.3 e at most, in perchlorates, where our DFT code's match a calculation with all the electrons."}, "notes": ["A Bader charge is not an oxidation state: in a salt it's usually smaller, and in an alloy it also counts how the atoms share the space.", "Our own script averages the atoms' charges, and gives any maximum of the density on a bond between two like atoms of a non-metal or metalloid to those atoms.", "The remaining notes are on the crystal's structure and ground state.", "The gap of a halide in r²SCAN+rVV10 is typically 25 to 35% too narrow, by our tests."], "values": {"mean_charges_e": {"Cs": 0.89, "Br": -0.08, "F": -0.81}, "mean_basin_volumes_Å3": {"Cs": 35.2, "Br": 35.0, "F": 16.4}}, "structure": {"cell": {"a": 4.238, "c": 19.89}, "sites": [["Cs", "4e", 0, 0, 0.1697], ["Br", "4e", 0, 0, 0.44], ["F", "4e", 0, 0, 0.3158]], "relaxed_in": "r²SCAN+rVV10", "starting_structure": "a calculated one from the Materials Project"}, "ground_state": {"method": "r²SCAN+rVV10", "program": "our DFT code", "energy_above_hull_meV_per_atom": 0, "magnetic_order": "none"}, "notes_on_the_results": {"notes": ["The basins leave out 3% of the cell, where the density is under 0.001 electrons per bohr³."]}, "run_times": {"this_property": ["Our DFT code, r²SCAN+rVV10 single point with Bader charges (6 atoms, 243 k-points): 9 s on 4 vCPUs (AMD EPYC)."]}}